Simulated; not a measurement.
{"formula": "C18H20N2O14S2", "space_group": "P-1", "property": "band gap under pressure", "method": {"name": "r²SCAN+rVV10, from cells of slightly less and more volume with the shape and atoms relaxed, at 0 K", "program": "dft", "known_error": "In our tests of r²SCAN on nine mostly stiff crystals without moments, the gap's dE/d ln V was on average 1.0 eV from the measured one and its dE/dP 7 meV per GPa, though a soft crystal's error per GPa can be many times that."}, "notes": ["Its molecules, chains or layers are only weakly bound to one another, so the modulus, and any slope per GPa, is rough."], "caution": "The crystal's structure or ground state is in some doubt; see the notes after the results.", "values": {"gap_slope_with_pressure_meV_per_GPa": 62.1, "gap_slope_with_log_volume_eV": -1.07, "least_direct_gap_slope_with_log_volume_eV": -1.12, "hydrostatic_bulk_modulus_GPa": 17.3}, "structure": {"cell": {"a": 6.619, "b": 6.795, "c": 12.727, "alpha": 100.4, "beta": 95.96, "gamma": 107.49}, "sites": [["C", "2i", 0.0169, 0.2297, 0.3297], ["C", "2i", 0.08, 0.2744, 0.5237], ["C", "2i", 0.144, 0.7904, 0.4772], ["C", "2i", 0.1577, 0.2817, 0.4264], ["C", "2i", 0.205, 0.831, 0.671], ["C", "2i", 0.2278, 0.3313, 0.6267], ["C", "2i", 0.2849, 0.8414, 0.5754], ["C", "2i", 0.3856, 0.2958, 0.9961], ["C", "2i", 0.3991, 0.6223, 0.9579], ["H", "2i", 0.0991, 0.7616, 0.327], ["H", "2i", 0.1549, 0.6179, 0.151], ["H", "2i", 0.1137, 0.3584, 0.9226], ["H", "2i", 0.1682, 0.8549, 0.1469], ["H", "2i", 0.3294, 0.3289, 0.4279], ["H", "2i", 0.3155, 0.8716, 0.7467], ["H", "2i", 0.2858, 0.1343, 0.9904], ["H", "2i", 0.3095, 0.7122, 0.9238], ["H", "2i", 0.4565, 0.8935, 0.5758], ["H", "2i", 0.4702, 0.5747, 0.313], ["O", "2i", 0.056, 0.844, 0.8807], ["O", "2i", 0.1098, 0.7058, 0.1059], ["O", "2i", 0.1664, 0.3312, 0.7153], ["O", "2i", 0.2247, 0.8078, 0.3863], ["O", "2i", 0.2518, 0.4597, 0.2142], ["O", "2i", 0.2691, 0.1096, 0.2077], ["O", "2i", 0.4314, 0.3827, 0.6163], ["N", "2i", 0.2924, 0.4207, 0.9554], ["S", "2i", 0.1241, 0.236, 0.2088]], "relaxed_in": "r²SCAN+rVV10", "starting_structure": "a measured one from the Crystallography Open Database"}, "ground_state": {"method": "r²SCAN+rVV10", "program": "dft", "energy_above_hull_meV_per_atom": 184, "band_gap_eV": 1.49, "magnetic_order": "none"}, "notes_on_the_results": {"notes": ["With 2% less and more volume (steps of 0.02 in ln V), and the shape and atoms relaxed, the pressure changes by +0.36 and −0.33 GPa, which is a bulk modulus of 17.3 GPa. Each 1% of volume changes a by 0.23%, b by 0.65% and c by 0.27%, and the angles too.", "The r²SCAN+rVV10 gap changes by +19 meV when squeezed and by −24 meV when stretched, so dE/d ln V is −1.07 eV and dE/dP is 62.1 meV per GPa.", "The least direct gap changes by +20 meV when squeezed and by −24 meV when stretched, so its dE/d ln V is −1.12 eV and its dE/dP is 64.8 meV per GPa.", "The remaining notes are on the crystal's structure and ground state.", "Its volume ends 6% smaller than in the measured structure from which it began. The calculation leaves out thermal and zero-point expansion.", "In our tests on crystals of molecules, so narrow a gap in r²SCAN+rVV10 was typically 25 to 40% narrower than HSE06's, which may itself be too narrow."]}, "run_times": {"this_property": ["r²SCAN+rVV10 relaxation in a fixed cell, 11 runs (56 atoms, 90 k-points): from 29 s (1 step) to 2.9 min (9 steps) on 16 vCPUs, summing to 14 min.", "r²SCAN+rVV10 single point with band energies, 3 runs (56 atoms, bands at 60 k-points): from 9 s to 24 s (both of those: 24 k-points) on 16 vCPUs, summing to 54 s.", "Together these used 3.9 vCPU-hours."]}}